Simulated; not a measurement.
{"formula": "MnNi5Ga2", "space_group": "I4/mmm", "property": "magnetic ground state among collinear orders", "method": {"name": "r²SCAN", "program": "dft", "known_error": "On metals of V to Ni other than oxides and halides in our tests, it told rightly whether a magnet has a net moment or is an antiferromagnet in 82 of 96, made strong magnets' net moments 14% too large on average, and gave moments to 13 of 22 that have no magnetic order. Its competing phases and elements may have used any of our builds. Put on one zero, their energies agreed within 0.13 meV per atom in nine of ten, but about one magnetic run in fifty ended in another state."}, "notes": ["The moments are spins alone, and a site's is that within a sphere whose radius is about 0.4 of its atom's shortest bond.", "A label such as Ni1 counts that element's sites, in the structure's order.", "Plain r²SCAN's moments in the antiferromagnetic metals that we tested were about right where the measured ones are large, but 1 to 2 μB too high where those are about 2 μB or less. Plain r²SCAN also gives moments, small or large, to many metals that have no magnetic order."], "caution": "Some of these results are doubtful; see the notes after them.", "structure": {"cell": {"a": 3.754, "c": 13.152}, "sites": [["Mn", "2a", 0, 0, 0], ["Ni", "2b", 0, 0, 0.5], ["Ni", "8g", 0, 0.5, 0.1277], ["Ga", "4e", 0, 0, 0.2507]], "relaxed_in": "r²SCAN", "starting_structure": "a calculated one from the Alexandria database"}, "values": {"magnetic_order": "antiferromagnetic", "kind_of_order_is_decided_in_this_method": true, "net_moment_μB_per_formula_unit": 0.0, "site_moments_μB": {"Mn": [3.68, -3.68], "Ni1": [0.72, -0.72], "Ni2": [0.33, -0.33]}, "list_of_orders": [{"order": "the ground state's order (spins opposed in none of the Mn–Mn pairs at 3.75 Å and all at 7.10 Å)", "energy_meV_per_magnetic_atom": -34}, {"order": "parallel spins", "energy_meV_per_magnetic_atom": 0}, {"order": "spins opposed in half of the Mn–Mn pairs at 3.75 Å and half at 7.10 Å", "energy_meV_per_magnetic_atom": 52}, {"order": "spins opposed in all of the Mn–Mn pairs at 3.75 Å and half at 7.10 Å", "energy_meV_per_magnetic_atom": 73}]}, "ground_state": {"method": "r²SCAN", "program": "dft", "energy_above_hull_meV_per_atom": 72}, "notes_on_the_results": {"notes": ["By their coarse meshes of k-points, the list's energies can be several meV off.", "Spins are parallel out to 5.93 Å, and opposed in all of the Mn–Ni1 pairs at 6.58 Å and in all of the Mn–Mn pairs at 7.09 Å. That leaves out the Ni atoms with smaller moments. The spins form alternating (001) layers, 6.6 Å apart.", "This is the lowest state found from five collinear starts. The list's distances and energies, per magnetic atom, are from rougher runs with fewer k-points, on the structure relaxed from parallel spins. With the two compared states relaxed and with the full k-points, this state lies 39 meV per magnetic atom below parallel spins. The atoms that count as magnetic here are all of the Mn and 1/5 of the Ni."]}}